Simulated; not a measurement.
{"formula": "VMn2Ga5", "space_group": "I4/mmm", "property": "electric field gradients and quadrupole couplings", "method": {"name": "r²SCAN", "program": "dft", "known_error": "In our tests on 74 crystals, none a known magnet or with a U, 83 quadrupole couplings lay typically 10% from the measured ones, but small ones can be far off, and in four salts with nearly degenerate d orbitals Fe's Mössbauer splittings were mostly 1.6 to 3 times too large."}, "notes": ["The gradients are for atoms at rest. Vzz is the tensor's principal value of largest size. A coupling is the size of eQVzz/h, for the isotope's tabulated quadrupole moment Q (Stone, IAEA, INDC(NDS)-0833, 2021). A site's number counts its element's sites in the structure's order.", "The gradients are those of the magnetic state, whose order, uneven filling of the orbitals or slight distortion can give a site a gradient or an asymmetry that the structure's symmetry forbids. Where it makes a site's atoms differ, the largest is given. An NQR line leaves out the hyperfine field of that order, which would split it.", "The remaining notes are on the crystal's structure and ground state.", "r²SCAN can give a metal moments that are too large, or that the real one lacks, and can choose the wrong order."], "caution": "Some of these results are doubtful; see the notes after them.", "values": {"sites": {"V": {"Vzz_1e21_V_per_m2": 1.76, "asymmetry": 0.0, "isotope": "51V", "quadrupole_coupling_size_MHz": 2.22, "highest_NQR_line_MHz": 0.475}, "Mn": {"Vzz_1e21_V_per_m2": 4.49, "asymmetry": 0.0, "isotope": "55Mn", "quadrupole_coupling_size_MHz": 35.8, "highest_NQR_line_MHz": 10.7}, "Ga1": {"Vzz_1e21_V_per_m2": 7.44, "asymmetry": 0.0, "Vzz_axis": "along c", "isotope": "69Ga", "quadrupole_coupling_size_MHz": 30.7, "highest_NQR_line_MHz": 15.4}, "Ga2": {"Vzz_1e21_V_per_m2": 4.65, "asymmetry": 0.52, "Vzz_axis": "at right angles to c", "isotope": "69Ga", "quadrupole_coupling_size_MHz": 19.2, "highest_NQR_line_MHz": 10.0}}}, "structure": {"cell": {"a": 3.897, "c": 15.225}, "sites": [["V", "2a", 0, 0, 0], ["Mn", "4e", 0, 0, 0.2423], ["Ga", "2b", 0, 0, 0.5], ["Ga", "8g", 0, 0.5, 0.1303]], "relaxed_in": "r²SCAN", "starting_structure": "a calculated one from the Alexandria database"}, "ground_state": {"method": "r²SCAN", "program": "dft", "energy_above_hull_meV_per_atom": 81, "magnetic_order": "ferrimagnetic"}, "notes_on_the_results": {"notes": ["By Löwdin's projections, Ga1's p orbital along the axis of Vzz holds 0.59 electrons, and the two across it 0.78 each on average; Ga2's p orbital along the axis of Vzz holds 0.71 electrons, and the two across it 0.85 each on average. These counts move charge from anions to cations, so they compare only between sites with like neighbours, and to about 0.03 electron. In our tests an imbalance of under 0.2 electron followed the gradient poorly.", "At V and Mn, a coarser mesh of k-points may change the gradient by up to a quarter, or by 0.04 × 10²¹ V/m² where it is small."]}, "run_times": {"this_property": ["r²SCAN single point with electric field gradients, 2 runs (8 atoms, spin-polarised): 53 s (1,728 k-points) and 2.0 min (3,456 k-points) on 16 vCPUs.", "r²SCAN single point (8 atoms, 800 k-points, spin-polarised): 69 s on 4 vCPUs (Intel Xeon).", "Together these used 51 vCPU-minutes."]}}